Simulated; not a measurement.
{"formula": "BaYAgTe3", "space_group": "Cmcm", "property": "point defect", "of": {"defect": "La on Ba's site"}, "method": {"name": "r²SCAN+rVV10 supercell at one k-point, searched from several starting structures in PBEsol, corrected for its size, and set against HSE06's band edges", "program": "VASP 6.6.1, with our DFT code for the band edges and the permittivity, and pydefect 0.10.1 for the correction", "known_error": "Twenty donors' levels were 0.15 eV from measured ones on average, but the seven deeper than 0.1 eV were 0.4 off and the worst 1.4; formation energies were 0.5 eV off for Schottky and Frenkel pairs, nearly all in halides, and a like calculation of neutral oxygen vacancies was 0.8 eV off."}, "notes": ["Charges from +1 to −1 were calculated, in a supercell of 48 atoms whose images lie 10.1 Å apart. There, at one mean-value k-point, away from Γ, VASP relaxed eleven defect structures with PBEsol, and then, with r²SCAN+rVV10, the best at each charge that the defect held. A relaxation stops, often at its first step in the second functional, once it is predicted to gain under 4 meV more in the first or 8 meV in the second, and that gain is counted. One that runs out of steps may have up to 50 meV left. The size correction (after Kumagai and Oba) uses a static permittivity of 13.5 to 16.9 by axis.", "Only the nearest neighbours are listed, so longer bonds may be left out.", "The remaining notes are on the crystal's structure and ground state.", "r²SCAN+rVV10 puts Cu's and Ag's filled d levels too high, so such a compound's gap is typically 0.6 to 1.1 eV too narrow, and can close.", "With spin–orbit coupling a gap in r²SCAN+rVV10 is usually too narrow, so it needn't be nearer the real one than the gap without."], "caution": "Some of these results are doubtful; see the notes after them.", "values": {"host_band_gap_eV": 1.36, "stable_charges": [1, 0], "transition_levels": [{"charges": "+1/0", "above_valence_band_eV": 1.33, "below_conduction_band_eV": 0.03, "kind": "shallow donor"}], "formation_energy_with_fermi_level_at_valence_band_top_eV": {"+1": -0.27, "0": 1.06}, "formation_energy_with_fermi_level_in_mid_gap_eV": 0.41, "growth_for_these_energies": {"favours_the_defect": "most", "chemical_potentials_from_elements_at_0_K_eV": {"La": -4.05, "Ba": -4.07}, "in_equilibrium_with": ["elemental Ag", "solid Y₂Te₃ from the Materials Project", "solid La₃YTe₆ (structure by analogy)"]}}, "structure": {"cell": {"a": 4.505, "b": 14.955, "c": 11.417}, "sites": [["Ag", "4c", 0, 0.4683, 0.25], ["Ba", "4c", 0, 0.7551, 0.25], ["Y", "4a", 0, 0, 0], ["Te", "4c", 0, 0.0797, 0.25], ["Te", "8f", 0, 0.3608, 0.0509]], "relaxed_in": "r²SCAN+rVV10", "starting_structure": "a measured one from the Crystallography Open Database"}, "ground_state": {"method": "r²SCAN+rVV10", "program": "our DFT code", "energy_above_hull_meV_per_atom": 0, "magnetic_order": "none"}, "notes_on_the_results": {"notes": ["Aligned by the mean electrostatic potential, HSE06's valence-band top lies 0.25 eV below r²SCAN+rVV10's, and its conduction-band bottom 0.11 eV above r²SCAN+rVV10's, whose gap is 1.01 eV with the supercell's settings. These values leave out spin–orbit coupling, which narrows the ground state's gap by 0.23 eV. Unless it is said below, a deep level stays put while those edges move, so its depth changes by that edge's shift.", "The level (+1/0) is shallow: no deeper state of its electron was found by a search that began in PBEsol, and a hydrogen-like model with a calculated band mass of 0.59 free-electron masses binds it by roughly 0.033 eV.", "At a charge of +1, it has 8 Te at 3.34 to 3.82 Å and 2 Ag at 3.83 to 3.94 Å, where Ba had 8 Te at 3.46 to 3.85 Å and 2 Ag at 3.90 Å.", "Where La has a partly filled d or f shell, its levels are less sure, since r²SCAN misplaces such a shell. At a charge of −1 the extra electrons spread widely from each of the search's usual starting structures that settled in PBEsol, whose conduction band lies too low. So four distorted starting structures were relaxed again at a k-point where that band lies 0.46 eV higher. None gave a settled structure with those electrons localised in the gap. A DX centre isn't ruled out.", "With the Fermi level at the valence-band top, the formation energy is 2.73 eV at a charge of −1. By these runs that charge is never stable, and in a larger cell the defect may not keep it.", "With the Fermi level less than 0.27 eV above the valence-band top its energy is below zero, so it would form until it had pushed the Fermi level back."]}, "run_times": {"this_property": ["Our DFT code, r²SCAN single point, 2 runs (12 atoms): 11 s (24 k-points) and 41 s (120 k-points) on 4 vCPUs.", "Our DFT code, r²SCAN single point with band energies (12 atoms, 24 k-points, bands at 49 k-points): 8 s on 16 vCPUs (AMD EPYC).", "Our DFT code, r²SCAN single point with band energies, 2 runs (12 atoms): 25 s (24 k-points, bands at 8 k-points) and 41 s (81 k-points, bands at 4 k-points) on 4 vCPUs (Intel Xeon).", "Our DFT code, HSE06 single point (12 atoms, 48 k-points): 76 s on 32 vCPUs (AMD EPYC).", "Our DFT code, r²SCAN DFPT Γ-point phonons, permittivity and Born charges with their ground state (12 atoms, 81 k-points, further k-points of its own for the field's response): 1.9 min on 16 vCPUs (AMD EPYC).", "pydefect, finite-size charge corrections, 13 runs: 2 to 4 s each on 4 vCPUs, summing to 31 s.", "Its runs, timed or not, include those on the perfect crystal, and any on an element, but not those behind its hull of competing phases."]}}